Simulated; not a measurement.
{"formula": "Ti2Pd2Ag2InAl", "space_group": "P-4m2", "property": "plasma frequency and Fermi velocity", "method": {"name": "r²SCAN", "program": "The DFT code and BoltzTraP2 26.3.1", "known_error": "In our tests on 28 metals, its plasma frequencies missed the measured ones by 13% in the median and were mostly too high, most of all in the magnets Fe and FeSn, at 1.7 and 2.6 times the measured."}, "notes": ["BoltzTraP2 interpolated the bands from 352 irreducible k-points. The sums over the Fermi surface are at 300 K, without spin–orbit coupling, averaged over magnetic domains. The plasma frequency is Drude's, unscreened. All electrons are taken to have one mean free path λ, which isn't calculated. Correlations that make electrons heavier are left out.", "These are the figures of the magnetic order that is given, and can change much with that order."], "caution": "The crystal's structure or ground state is in some doubt; see the notes after the results.", "values": {"plasma_frequency_eV": 2.52, "rms_fermi_velocity_1e5_m_per_s": 2.96, "resistivity_times_mean_free_path_1e-16_ohm_m2": 24.3, "lowest_plasma_frequency_eV": 2.36, "highest_plasma_frequency_eV": 2.6, "resistivity_times_mean_free_path_along_best_axis_1e-16_ohm_m2": 22.8, "resistivity_times_mean_free_path_along_worst_axis_1e-16_ohm_m2": 28.2}, "structure": {"cell": {"a": 4.417, "c": 6.718}, "sites": [["Ti", "1a", 0, 0, 0], ["Ti", "1c", 0.5, 0.5, 0.5], ["Pd", "2g", 0, 0.5, 0.2743], ["Ag", "2g", 0, 0.5, 0.7375], ["In", "1b", 0.5, 0.5, 0], ["Al", "1d", 0, 0, 0.5]], "relaxed_in": "r²SCAN", "starting_structure": "a calculated one from the Open Quantum Materials Database"}, "ground_state": {"method": "r²SCAN", "program": "dft", "energy_above_hull_meV_per_atom": 65, "magnetic_order": "antiferromagnetic", "kind_of_order_is_decided_in_this_method": false}, "notes_on_the_results": {"notes": ["The plasma frequency is 2.60 eV in the ab plane and 2.36 along c, with a root mean square of 2.52. On their own k-mesh, these sums have 0.46 states per eV and atom at the Fermi level.", "The resistivity times λ is 22.8 × 10⁻¹⁶ Ω m² in the ab plane and 28.2 along c, with a harmonic mean of 24.3.", "The remaining notes are on the crystal's structure and ground state.", "The magnetic order is undecided, since the lowest states are too close to rank with confidence. DFT often gives a metal weak moments that the real one lacks, so this one's may not be real."]}, "run_times": {"this_property": ["r²SCAN single point with band energies, 5 runs (16 atoms, 320 k-points, spin-polarised): from 55 s (bands at 60 k-points) to 2.4 min (bands at 320 k-points) on 16 vCPUs (AMD EPYC), summing to 8.1 min.", "BoltzTraP2, band interpolation and Boltzmann transport, 3 runs (16 atoms, 18 bands): from 3 s (60 irreducible k-points) to 7 s (352 irreducible k-points) on 4 vCPUs (AMD EPYC), summing to 13 s.", "Together these used 2.2 vCPU-hours."]}}